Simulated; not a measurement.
{"formula": "AgPuI4", "space_group": "P2/m", "property": "refractive index and optical absorption", "method": {"name": "r²SCAN+rVV10 by independent particles, moved to HSE06's gap, without excitons, local fields, phonons or spin–orbit coupling", "program": "dft", "known_error": "We have no test on magnets, and in our tests on 54 other crystals with direct gaps over 1.2 eV, it missed the refractive index measured below the gap by 3% on average."}, "notes": ["Spin–orbit coupling, which is left out, splits a partly filled f shell, and may change the gap and this spectrum markedly.", "The onsets share the error of HSE06's gap. We have no test on such magnets, and in our tests on four magnetic dioxides of actinides HSE06 missed the measured gap by 0.3 eV on average.", "The remaining notes are on the crystal's structure and ground state.", "A partly filled 5f shell has several states in r²SCAN, and a calculation can end in one that is up to 0.1 eV per atom above the lowest, with another gap and another ranking of the magnetic orders.", "r²SCAN puts the filled 5f levels of plutonium too high and the empty ones too low, so the real gap may be much wider than r²SCAN's, as it was by 1.5 to 2 eV in our tests of three dioxides.", "r²SCAN+rVV10 can choose the wrong magnetic order, or give one to a crystal that really has none."], "caution": "Some of these results are doubtful; see the notes after them.", "structure": {"cell": {"a": 6.986, "b": 4.451, "c": 7.347, "beta": 92.67}, "sites": [["Ag", "1a", 0, 0, 0], ["Pu", "1f", 0, 0.5, 0.5], ["I", "2m", 0.2673, 0, 0.6663], ["I", "2n", 0.246, 0.5, 0.1654]], "relaxed_in": "r²SCAN+rVV10", "starting_structure": "a calculated one from the Alexandria database"}, "values": {"refractive_index_at_long_wavelengths": 2.14, "electronic_permittivity": 4.58, "refractive_index_at_589_nm": 2.26, "refractive_index_at_589_nm_by_polarisation": {"at 26° from a": 2.22, "at 24° from c": 2.24, "along b": 2.3}, "birefringence_at_long_wavelengths": 0.064, "birefringence_at_589_nm": 0.078, "abbe_number": null, "onset_of_direct_absorption_at_1_per_μm_eV": 2.37, "onset_above_band_gap_eV": 0.22, "onset_of_direct_absorption_at_10_per_μm_eV": 4.36, "direct_absorption_at_589_nm_per_μm": 0, "efficiency_of_an_ideal_solar_cell_0.5_μm_thick_by_direct_absorption_percent": 13.5}, "ground_state": {"method": "r²SCAN+rVV10", "program": "dft", "energy_above_hull_meV_per_atom": 26, "magnetic_order": "antiferromagnetic"}, "notes_on_the_results": {"notes": ["Every transition is moved up by 1.42 eV, which makes the least direct gap 2.22 eV, as in HSE06. The band gap in HSE06 is 2.15 eV, and without phonons nothing is absorbed between the two.", "The transition across r²SCAN+rVV10's least direct gap is forbidden or nearly so: its Kane energy 2|p|²/m is under 0.01 eV. The first transition at that point whose mean Kane energy is 1 eV or more lies 2.49 eV higher.", "Some polarisation reaches 1 per μm at 2.27 eV, and at 2.51 eV all of them do, a spread of 0.23 eV. The first polarisation lies along b and the last at 16° from c, 90° apart. In between, the strongest absorption falls back to 1.6 per μm, at 2.38 eV.", "The mean index rises by 0.0369 from 656 to 486 nm, for an Abbe number of 34.0, which doesn't count, since the crystal absorbs at or near those wavelengths.", "Sunlight (AM1.5G) offers 11.4 mA/cm² above the band gap of 2.15 eV, of which a film 500 nm thick on a mirror, with no reflection at its front, absorbs 8.0 by direct transitions. With only the radiative loss of a perfect absorber with that gap, a film's efficiency would be 13.5%. That is as uncertain as the absorption near the edge.", "The shift exceeds the gap that it corrects, so the strength of the absorption near the edge is uncertain. Where that absorption is strong, the index is uncertain too, even at long wavelengths. In a magnet one shift for all transitions is crude, and those within an ion's own shell, which colour many such crystals, are missing. Local fields would lower the index and the absorption most for light polarised perpendicular to its layers. In our tests on four layered semiconductors, that index less the one within the layers was 0.2 to 0.6 too high, so a large birefringence may be half the real one, and a small one many times too small or of the wrong sign. With Pu, spin–orbit coupling could lower the edge by anything from almost nothing to about 1.2 eV, and no value from this spectrum is corrected for that. If p, d or f levels of Pu and I form a band edge, spin–orbit coupling mixes them, which can brighten a weak or forbidden transition, though not one that parity forbids, and can shrink the spread between polarisations. r²SCAN+rVV10 misplaces the f levels of Pu, so the transitions from or to them are unreliable.", "The remaining notes are on the crystal's structure and ground state.", "The ground state's moments on plutonium are the spins alone, without the orbital moments that spin–orbit coupling brings. The real moments on plutonium, and their order, may be quite different, or they may vanish."]}, "run_times": {"this_property": ["HSE06 single point with band energies, 2 runs (12 atoms, 18 k-points, bands at 5 k-points, spin-polarised): 20 min each on 16 vCPUs (Intel Xeon).", "PBEsol+U single point, 2 runs (12 atoms, 9 k-points, spin-polarised): 29 s to 4.6 min each on 4 vCPUs (Intel Xeon).", "PBEsol+U search for the lowest filling of the orbitals (12 atoms, 9 k-points, spin-polarised, light settings): 6.2 min on 4 vCPUs (Intel Xeon).", "r²SCAN+rVV10 single point with independent-particle optics, 2 runs (12 atoms, 90 k-points, spin-polarised): 1.7 min (1 k-point for the optics, 46 empty bands) and 36 min (101 empty bands, k·p interpolation between the k-points) on 16 vCPUs (Intel Xeon).", "Together these used 22 vCPU-hours."]}}